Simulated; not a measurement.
{"formula": "SbTeCl", "space_group": "P3m1", "property": "band gap", "method": {"name": "HSE06, without phonons or spin–orbit coupling, but for the values that name the coupling", "program": "dft", "known_error": "In our tests on 150 semiconductors to which it gave 1 to 4 eV, HSE06 missed the measured gap by 0.3 eV on average, and was up to about 1 eV too narrow in ionic ones."}, "notes": ["The change that spin–orbit coupling makes to the gap is from HSE06 made self-consistent with it.", "In our tests on 16 gaps under 4 eV, HSE06 with the coupling was 0.2 eV narrower than measured on average, and it can be 1 eV narrower in an ionic crystal."], "values": {"band_gap_eV": 1.53, "gap_type": "direct", "valence_top_at": "A", "conduction_bottom_at": "A", "least_direct_gap_eV": 1.53, "band_gap_with_spin_orbit_eV": 1.22, "gap_type_with_spin_orbit": "indirect", "least_direct_gap_with_spin_orbit_eV": 1.26}, "structure": {"cell": {"a": 4.148, "c": 6.27}, "sites": [["Sb", "1a", 0, 0, 0], ["Te", "1b", "1/3", "2/3", 0.2738], ["Cl", "1c", "2/3", "1/3", 0.7315]], "relaxed_in": "r²SCAN+rVV10", "starting_structure": "a calculated one, made by putting other elements into a structure from the Materials Project or the Crystallography Open Database and relaxing it with the learned potential PET-OMat"}, "ground_state": {"method": "r²SCAN+rVV10", "program": "dft", "energy_above_hull_meV_per_atom": 4, "band_gap_eV": 1.2, "band_gap_with_spin_orbit_eV": 0.95, "magnetic_order": "none"}, "run_times": {"this_property": ["HSE06 single point with band energies, 2 runs (3 atoms): 8 s (48 k-points, bands at 2 k-points) and 25 s (240 k-points, bands at 5 k-points) on 16 vCPUs (AMD EPYC).", "HSE06+SOC single point with band energies (3 atoms, 48 k-points, bands at 2 k-points): 38 s on 16 vCPUs (AMD EPYC).", "Together these used 19 vCPU-minutes."]}}